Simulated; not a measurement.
{"subject": "Diffusion of one Cu adatom at a B step (with a triangular microfacet), with Ru in every second site of its edge, of Cu(111)", "series": ["Cu adatoms at a B step (with a triangular microfacet) of Cu(111), with a solute in its edge, in which the solute changes"], "substrate": "The cell has Cu₉₄Ru₂ and one adatom, in 10.08 × 11.82 Å at 90°, and is 24.2 Å high. It was cut from the fcc crystal (a = 3.564 Å in PBEsol), with close-packed rows along x, and its lowest 48 atoms are held. The slab is the vicinal (3 3 2) face, whose straight steps have no kinks and lie only five or six rows apart. The added element's arrangement is a chosen model, and wasn't compared with others, such as mixed, clustered or misfitted ones. In PBEsol the slab's moments of over 0.3 μB are all parallel. The clean slab was relaxed in each semilocal method, also from one random shake, which found nothing lower by over 0.02 eV. No other reconstruction was tried, whatever the real face does.", "method": {"PBEsol": "Plane-wave PAW in the DFT code, with a cutoff of 420 eV (the middle of a smooth one), 3 × 3 k-points centred on Γ, Gaussian smearing of 0.15 eV extrapolated to zero, and a dipole correction. Spin is collinear, with a free moment. Each site and saddle is converged to 0.03 eV/Å on DFT's own forces, and each saddle's DFT curvature along its path is negative or nearly zero, unless a doubt says otherwise. Forces had an SCF tolerance of 1e-6 eV an atom, which is looser than the default. Each energy had the default, and the program's search for lower electronic states. In a magnetic slab that search keeps the order of the slab's moments.", "r²SCAN+rVV10": "Converged in the same way at its own lattice constant (-0.1%), with a cutoff of 450 eV. PBEsol's points didn't give its barriers, so it had a search of its own, from those paths.", "RPBE": "Converged in the same way at its own lattice constant (+3.1%), with a cutoff of 420 eV. Its points began at PBEsol's, and it had no search of its own for other sites or paths.", "search": "The learned potential PET-MAD-S v1.6.0 and then PET-OMAD-S v1.0.0, corrected to this case's 39 PBEsol points, proposed the structures. From 23 unlike places it found 7 sites and traced 7 paths between sites, and 6 exchanges with one surface atom, of which DFT followed the lowest if it came within about 0.6 eV of the hops. Every energy here is DFT's, but which sites a saddle joins, and the stability of each point in other directions, rest on that corrected potential.", "left_out": "The energies have no zero-point or thermal part, and no spin–orbit coupling. The cell is neutral, and the surface has no defects but those named."}, "known_errors": ["Against 5 measured barriers along steps, r²SCAN+rVV10's median error is 35% (0.27 eV), and against 10 measured Ehrlich–Schwoebel barriers it is 0.15 eV (120% of their mean size), with 0.68 eV the worst. PBEsol's are 39% and 136%, and RPBE's 30% and 98%. Always guessing the median measured value would err by 18% and 0.05 eV (44%), so both miss our marks. It was noticed afterwards that one measured descent probably counts from a trap at the step's brink. Counted so, r²SCAN+rVV10's median error falls to 0.10 eV (85%), which still misses. Real steps have kinks, at which descent can be easier. On flat faces, mostly of metals, r²SCAN+rVV10's barriers have a median error of 26% against 87 measurements, which misses our mark of 20%.", "Against 26 measured adsorption energies of metal atoms, nearly all on metals, r²SCAN+rVV10's median error is 26% (0.53 eV; always guessing the measured median gives 15%), and it binds too strongly in 21. That misses our mark of 10%.", "A harder search from other starts, begun on another potential, was made for 7 random cases of this sort (1 slower one had not ended, and may do worse). It changed none of 27 barriers by over 0.03 eV, and 1 more had a value in only one of the searches. Rearranged structures are only met by chance, and it met one over 0.1 eV below the usual search's lowest in none of those cases.", "In 4 random cases at steps, one more layer with a finer k-mesh and more vacuum changed barriers by a mean of 0.02 eV (4% of their mean size) and at most 0.05 eV, and adsorption energies by a mean of 0.01 eV (1% or less of their mean size) and at most 0.01 eV. It changed one case's Ehrlich–Schwoebel barriers by more, from +0.09 to -0.06 eV by a hop, and from -0.07 to -0.16 by exchange. Wider terraces weren't tried. "], "meanings": "An adsorption energy is from the clean slab and the free atom, and is negative where the atom binds. The terrace's hop runs along the step, between the first and second rows behind the edge's own. A barrier for descending counts from the lowest site at the brink, or from the terrace's if the brink has none. An Ehrlich–Schwoebel barrier is the descent's saddle less that of the terrace's hop. In an exchange the adatom takes the place of an atom of the edge, and pushes it out to the step's foot. Exchange on the terrace and along the foot isn't covered, though on some (100) faces it is the terrace's easier move.", "energies_eV": {"barrier for hopping on the terrace": {"PBEsol": 0.059, "r²SCAN+rVV10": 0.061, "RPBE": 0.061}, "barrier for hopping along the step's foot": {"PBEsol": 0.397, "r²SCAN+rVV10": 0.444, "RPBE": 0.31}, "barrier for descending by a hop": {"PBEsol": 0.381, "r²SCAN+rVV10": 0.338, "RPBE": 0.239}, "Ehrlich–Schwoebel barrier, by a hop": {"PBEsol": 0.107, "r²SCAN+rVV10": 0.149, "RPBE": -0.005}, "barrier for descending by exchange": {"PBEsol": 0.084, "RPBE": 0.096}, "Ehrlich–Schwoebel barrier, by exchange": {"PBEsol": -0.19, "r²SCAN+rVV10": -0.181, "RPBE": -0.148}, "energy at the step's foot, from the terrace": {"PBEsol": -0.934, "r²SCAN+rVV10": -0.863, "RPBE": -0.702}, "adsorption energy at the step's foot": {"PBEsol": -3.95, "r²SCAN+rVV10": -3.971, "RPBE": -2.951}}, "agreement_between_methods": ["The barrier for hopping along the step's foot spans 0.134 eV among these 3 methods, or 35% of their mean size.", "The adsorption energy at the step's foot spans 1.020 eV among these 3 methods, or 28% of their mean size.", "Of descent by a hop and descent by exchange, descent by exchange is lower in PBEsol, r²SCAN+rVV10 and RPBE."], "rates_per_second": {"about": "At 25, 100, 250 and 400 °C, for crossing one copy of that saddle from the site that its barrier counts from, by transition-state theory with no tunnelling or recrossing. Every method takes PBEsol's prefactors, which treat the adatom alone, on a held slab, as a quantum harmonic oscillator. The prefactors haven't been checked against measurements, and an error of 0.1 eV in a barrier changes a rate 49-fold at 25 °C and 5.6-fold at 400 °C.", "hopping on the terrace": {"prefactor": "1.9e12, 1.9e12, 1.9e12, 1.9e12 (from vibrations of 2.4, 2.9 and 5.8 THz at the site, and 3.7 and 5.9 THz across the saddle)", "note": "The barrier is under 3 kT from 25 °C in PBEsol, r²SCAN+rVV10 and RPBE. The motion is then no longer by separate hops, and the rate is only a scale.", "PBEsol": "1.9e11, 3.0e11, 5.0e11, 6.8e11", "r²SCAN+rVV10": "1.7e11, 2.8e11, 4.8e11, 6.5e11", "RPBE": "1.7e11, 2.8e11, 4.8e11, 6.5e11", "fastest_over_slowest": "1.1, 1.1, 1, 1"}, "hopping along the step's foot": {"prefactor": "2.5e12, 2.5e12, 2.5e12, 2.5e12 (from vibrations of 2.9, 4.6 and 5.1 THz at the site, and 4.8 and 5.7 THz across the saddle)", "PBEsol": "4.8e5, 1.1e7, 3.7e8, 2.7e9", "r²SCAN+rVV10": "7.8e4, 2.5e6, 1.3e8, 1.2e9", "RPBE": "1.4e7, 1.6e8, 2.6e9, 1.2e10", "fastest_over_slowest": "1.8e2, 65, 20, 10"}, "descending by a hop": {"prefactor": "2.1e12, 2.1e12, 2.1e12, 2.1e12 (from vibrations of 2.5, 2.8 and 6.0 THz at the site, and 3.4 and 5.9 THz across the saddle)", "PBEsol": "7.8e5, 1.5e7, 4.6e8, 3.0e9", "r²SCAN+rVV10": "4.2e6, 5.8e7, 1.2e9, 6.3e9", "RPBE": "2.0e8, 1.3e9, 1.1e10, 3.5e10", "fastest_over_slowest": "2.5e2, 83, 23, 12"}, "descending by exchange": {"prefactor": "1.9e12, 1.9e12, 1.9e12, 1.9e12 (assumed to be that for hopping on the terrace, so these rates may be tenfold off or more)", "note": "The barrier is under 3 kT from 25 °C in r²SCAN+rVV10, and from 100 °C in PBEsol and RPBE. The motion is then no longer by separate hops, and the rate is only a scale.", "PBEsol": "7.1e10, 1.4e11, 2.9e11, 4.4e11", "r²SCAN+rVV10": "1.4e12, 1.5e12, 1.6e12, 1.6e12", "RPBE": "4.5e10, 9.4e10, 2.2e11, 3.6e11", "fastest_over_slowest": "31, 15, 7, 4.6"}}, "sites_and_saddles_in_PBEsol": {"terrace site": {"nearest_neighbours_A": "1 Cu at 2.33, 1 Cu at 2.34, 1 Cu at 2.38", "distance_beyond_the_edge's_row_A": -3.73, "height_over_the_edge's_row_A": 1.87, "most_displaced_atom_of_the_slab": "Cu, by 0.05 Å", "adatom's_Bader_charge_e": 0.06, "adatom's_Hirshfeld_moment_muB_along_the_top_layer's": 0.0, "change_in_the_work_function_eV": -0.26, "atoms_around_the_adatom_A": "Cu 0.00 0.00 0.00; Cu 1.28 -0.26 -1.93; Cu -1.31 -0.26 -1.92; Cu -0.02 1.88 -1.47; Cu -0.01 -2.37 -2.23; Cu 2.51 1.86 -1.48; Cu -2.53 1.87 -1.49; Cu -0.01 0.84 -3.79; Cu 2.52 -2.38 -2.28; Cu -2.53 -2.39 -2.28"}, "saddle on the terrace": {"energy_over_the_terrace_site_eV": 0.059, "nearest_neighbours_A": "1 Cu at 2.28, 1 Cu at 2.29, 1 Cu at 2.69, 1 Cu at 2.72", "distance_beyond_the_edge's_row_A": -3.27, "height_over_the_edge's_row_A": 1.85, "most_displaced_atom_of_the_slab": "Cu, by 0.14 Å", "adatom's_Bader_charge_e": 0.06, "adatom's_Hirshfeld_moment_muB_along_the_top_layer's": 0.01, "change_in_the_work_function_eV": -0.26, "adatom's_rough_share_of_the_motion_along_the_path": 0.98, "atoms_around_the_adatom_A": "Cu 0.00 0.00 0.00; Cu 0.64 -0.76 -2.05; Cu -0.71 1.48 -1.60; Cu 1.80 1.36 -1.46; Cu -1.87 -0.70 -1.86; Cu -0.65 -2.85 -2.32; Cu 3.13 -0.71 -1.95; Cu 0.58 3.56 -1.25; Cu -3.20 1.43 -1.55; Cu -0.65 0.39 -3.85; Cu 1.88 -2.86 -2.34"}, "site at the brink": {"energy_over_the_terrace_site_eV": -0.215, "nearest_neighbours_A": "2 Cu at 2.38, 1 Ru at 2.41", "distance_beyond_the_edge's_row_A": -1.42, "height_over_the_edge's_row_A": 1.92, "most_displaced_atom_of_the_slab": "Ru, by 0.03 Å", "adatom's_Bader_charge_e": 0.05, "adatom's_Hirshfeld_moment_muB_along_the_top_layer's": 0.0, "change_in_the_work_function_eV": -0.21, "atoms_around_the_adatom_A": "Cu 0.00 0.00 0.00; Cu -1.29 -0.41 -1.96; Cu 1.29 -0.41 -1.96; Ru 0.00 1.78 -1.63; Cu 0.00 -2.51 -2.33; Cu -2.51 1.73 -1.62; Cu 2.52 1.73 -1.62; Cu 0.00 0.75 -3.86"}, "saddle of the descent by a hop": {"energy_over_the_terrace_site_eV": 0.166, "nearest_neighbours_A": "1 Cu at 2.33, 1 Ru at 2.36", "distance_beyond_the_edge's_row_A": 1.01, "height_over_the_edge's_row_A": 1.72, "most_displaced_atom_of_the_slab": "Ru, by 0.04 Å", "adatom's_Bader_charge_e": 0.02, "adatom's_Hirshfeld_moment_muB_along_the_top_layer's": 0.01, "change_in_the_work_function_eV": -0.15, "adatom's_rough_share_of_the_motion_along_the_path": 0.98, "atoms_around_the_adatom_A": "Cu 0.00 0.00 0.00; Cu -1.25 -0.68 -1.84; Ru 1.33 -0.68 -1.83; Cu 0.04 -2.80 -2.17; Cu 0.03 0.50 -3.63; Ru -3.76 -0.68 -1.83"}, "saddle of the descent by exchange": {"energy_over_the_terrace_site_eV": -0.131, "nearest_neighbours_A": "1 Cu at 2.29, 1 Cu at 2.32, 1 Ru at 2.60, 1 Cu at 2.63", "distance_beyond_the_edge's_row_A": -0.87, "height_over_the_edge's_row_A": 1.68, "most_displaced_atom_of_the_slab": "Cu, by 0.45 Å", "adatom's_Bader_charge_e": 0.04, "adatom's_Hirshfeld_moment_muB_along_the_top_layer's": 0.0, "change_in_the_work_function_eV": -0.15, "adatom's_rough_share_of_the_motion_along_the_path": 0.42, "atoms_around_the_adatom_A": "Cu 0.00 0.00 0.00; Cu -0.63 1.59 -1.52; Cu 0.77 -1.08 -1.90; Ru 1.87 1.09 -1.44; Cu -1.74 -0.91 -1.75; Ru -3.10 1.19 -1.46; Cu -0.53 0.20 -3.68; Cu 3.26 -0.99 -1.81; Cu -0.54 -3.11 -2.21; Cu 0.74 2.37 -3.32"}, "site at the step's foot": {"energy_over_the_terrace_site_eV": -0.934, "nearest_neighbours_A": "1 Cu at 2.39, 1 Cu at 2.43, 1 Cu at 2.45, 1 Cu at 2.47, 1 Ru at 2.50", "distance_beyond_the_edge's_row_A": 2.18, "height_over_the_edge's_row_A": -0.06, "most_displaced_atom_of_the_slab": "Cu, by 0.09 Å", "adatom's_Bader_charge_e": 0.01, "adatom's_Hirshfeld_moment_muB_along_the_top_layer's": 0.0, "change_in_the_work_function_eV": 0.02, "atoms_around_the_adatom_A": "Cu 0.00 0.00 0.00; Cu 0.04 -0.99 -2.18; Cu -1.23 1.18 -1.74; Cu 1.31 1.16 -1.71; Cu -1.22 -2.13 -0.28; Ru 1.31 -2.11 -0.30; Cu -2.48 -0.95 -2.10; Cu 2.58 -0.95 -2.11; Cu 0.04 3.28 -1.37"}, "saddle along the step's foot": {"energy_over_the_terrace_site_eV": -0.536, "nearest_neighbours_A": "1 Cu at 2.28, 1 Ru at 2.37, 2 Cu at 2.63", "distance_beyond_the_edge's_row_A": 2.25, "height_over_the_edge's_row_A": -0.03, "most_displaced_atom_of_the_slab": "Cu, by 0.18 Å", "adatom's_Bader_charge_e": 0.06, "adatom's_Hirshfeld_moment_muB_along_the_top_layer's": 0.0, "change_in_the_work_function_eV": 0.0, "adatom's_rough_share_of_the_motion_along_the_path": 0.93, "atoms_around_the_adatom_A": "Cu 0.00 0.00 0.00; Cu 0.00 1.20 -1.94; Ru 0.00 -2.35 -0.32; Cu -1.24 -1.01 -2.09; Cu 1.24 -1.01 -2.09; Cu -2.50 1.10 -1.77; Cu 2.50 1.10 -1.77; Cu -2.51 -2.23 -0.33; Cu 2.51 -2.23 -0.33; Cu -1.27 3.23 -1.44; Cu 1.27 3.23 -1.44; Cu 0.00 -0.01 -4.09; Cu 0.00 -3.23 -2.59"}}, "clean_surface": {"work_function_eV": {"PBEsol": 4.77, "r²SCAN+rVV10": 4.7, "RPBE": 4.45}, "largest_Hirshfeld_moment_of_an_atom_muB": {"PBEsol": 0.43, "r²SCAN+rVV10": 1.62, "RPBE": 1.1}}, "free_atom": {"moment_muB": {"PBEsol": 1.0, "r²SCAN+rVV10": 1.0, "RPBE": 1.0}}, "run_times": ["r²SCAN+rVV10 relaxation of a bulk metal in the DFT code (1 atoms): 8 s on 8 vCPUs (AMD EPYC).", "r²SCAN+rVV10 relaxation of a clean slab (96 atoms): 1,402 s on 16 vCPUs (AMD EPYC).", "PBEsol relaxation of a bulk metal in the DFT code (1 atoms): 7 s on 8 vCPUs (AMD EPYC).", "PBEsol relaxation of a clean slab, 2 runs (96 atoms): 220 to 1,069 s each on 16 vCPUs (AMD EPYC, Intel Xeon).", "search for sites and paths on the learned potential PET-MAD-S v1.6.0 (97 atoms): 836 s on 8 vCPUs (AMD EPYC).", "PBEsol single points that steer the search in the DFT code, 10 runs (97 atoms): 450 to 1,165 s each on 16 vCPUs (AMD EPYC, Intel Xeon).", "search for sites and paths on the learned potential PET-OMAD-S v1.0.0, corrected to the DFT points so far, 10 runs (97 atoms): 219 to 752 s each on 8 vCPUs (AMD EPYC, Intel Xeon).", "PBEsol points that settle a minimum, and its search for lower states, in the DFT code, 4 runs (97 atoms): 677 to 1,082 s each on 16 vCPUs (AMD EPYC, Intel Xeon).", "PBEsol points that settle a saddle, and its search for lower states, in the DFT code, 6 runs (97 atoms): 682 to 1,207 s each on 16 vCPUs (AMD EPYC, Intel Xeon).", "PBEsol single point of a clean slab, with the search for lower states, in the DFT code (96 atoms): 2,641 s on 16 vCPUs (Intel Xeon).", "PBEsol states of a free atom in the DFT code (1 atoms): 11 s on 8 vCPUs (AMD EPYC).", "PBEsol single points for the adatom's vibrations in the DFT code, 6 runs (97 atoms): 478 to 1,973 s each on 16 vCPUs (AMD EPYC, Intel Xeon).", "r²SCAN+rVV10 single point of a clean slab, with the search for lower states, in the DFT code (96 atoms): 1,471 s on 16 vCPUs (Intel Xeon).", "r²SCAN+rVV10 states of a free atom in the DFT code (1 atoms): 31 s on 8 vCPUs (AMD EPYC).", "r²SCAN+rVV10 points that settle a minimum, and its search for lower states, in the DFT code, 3 runs (97 atoms): 589 to 1,619 s each on 32 vCPUs (AMD EPYC, Intel Xeon).", "r²SCAN+rVV10 points that settle a saddle, and its search for lower states, in the DFT code, 6 runs (97 atoms): 569 to 2,128 s each on 32 vCPUs (AMD EPYC).", "RPBE relaxation of a bulk metal in the DFT code (1 atoms): 6 s on 8 vCPUs (AMD EPYC).", "RPBE relaxation of a clean slab, 2 runs (96 atoms): 186 to 898 s each on 16 vCPUs (Intel Xeon).", "RPBE single point of a clean slab, with the search for lower states, in the DFT code (96 atoms): 1,269 s on 16 vCPUs (AMD EPYC).", "RPBE states of a free atom in the DFT code (1 atoms): 11 s on 8 vCPUs (AMD EPYC).", "RPBE points that settle a minimum, and its search for lower states, in the DFT code, 3 runs (97 atoms): 995 to 1,511 s each on 16 vCPUs (AMD EPYC, Intel Xeon).", "RPBE points that settle a saddle, and its search for lower states, in the DFT code, 6 runs (97 atoms): 614 to 1,448 s each on 16 vCPUs (AMD EPYC, Intel Xeon).", "PBEsol points that settle a saddle, and its search for lower states, in the DFT code (97 atoms): 51 s on one H100.", "r²SCAN+rVV10 points that settle a saddle, and its search for lower states, in the DFT code (97 atoms): 118 s on one H100.", "r²SCAN+rVV10 single points that steer the search in the DFT code, 3 runs (97 atoms): 20 to 27 s each on one H100.", "r²SCAN+rVV10 points that settle a minimum, and its search for lower states, in the DFT code (97 atoms): 53 s on one H100.", "RPBE points that settle a saddle, and its search for lower states, in the DFT code (97 atoms): 57 s on one H100."]}